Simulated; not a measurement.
{"formula": "NaYb(CO3)2", "space_group": "Pmc2_1", "property": "magnetic ordering temperature, exchange couplings and magnons", "method": {"name": "r²SCAN fit to collinear orders' energies, with a classical Monte Carlo", "program": "The DFT code and UppASD 6.0.2", "known_error": "Our tests had too few crystals with such spins to give its error."}, "notes": ["The couplings are from the energies of collinear orders, with the relaxed crystal held. 17 runs were made, in cells of up to 40 atoms. The k-meshes have 48 to 96 points.", "The Curie–Weiss temperature is much rougher than an ordering temperature, and can have the wrong sign where couplings compete.", "With the same couplings, quantum spins S would have mean-field and Curie–Weiss temperatures (S + 1)/S times as large as these classical ones.", "The remaining notes are on the crystal's structure and ground state.", "r²SCAN binds trivalent Yb too weakly, by about 0.6 eV for each Yb atom beyond its usual error, and divalent YbCl₂ by 0.4, in our tests against measurement. It also puts Yb's filled 4f levels too high, which narrows the gap of a compound of divalent Yb or closes it.", "Beside the open 4f shell of trivalent Ce, Eu or Yb, the gap in r²SCAN usually opens at the 4f levels, and was 4 to 8 times too narrow in our tests on five oxides.", "r²SCAN can choose the wrong magnetic order, or give one to a crystal that really has none."], "caution": "Some of these results are doubtful; see the notes after them.", "structure": {"cell": {"a": 5.051, "b": 6.285, "c": 6.746}, "sites": [["Na", "2a", 0, 0.0341, 0], ["Yb", "2b", 0.5, 0.3612, 0.3075], ["C", "2a", 0, 0.4771, 0.9771], ["C", "2b", 0.5, 0.0792, 0.7155], ["O", "2a", 0, 0.3422, 0.3932], ["O", "2b", 0.5, 0.2658, 0.6374], ["O", "4c", 0.2251, 0.3862, 0.0115], ["O", "4c", 0.2869, 0.0213, 0.2538]], "relaxed_in": "r²SCAN", "starting_structure": "a guess, made by putting other elements into another crystal's structure, and relaxing or resizing it with learned potentials"}, "values": {"neel_temperature_K": null}, "ground_state": {"method": "r²SCAN", "program": "dft", "energy_above_hull_meV_per_atom": 31, "magnetic_order": "antiferromagnetic"}, "notes_on_the_results": {"notes": ["Because of the f moments of Yb, none of the figures below is given as a value.", "They are fitted to E = −Σ J e·e over pairs of unit vectors, so a positive J favours parallel spins. There are 7 couplings, out to 7.6 Å, which take in those of longer bonds. Of the couplings, 1 is too small to tell from none, and taken as none. The fit misses the energies by 0.03 meV per spin, where those energies span 1.7 meV per spin. So large a misfit could hide weak couplings that matter, so the results are rough. The spins are Yb 1.0 μB, by the orders' net moments. Spin–orbit coupling is left out, and the functional describes the f moments of Yb badly, so what follows may be far from the truth.", "The chief couplings in meV, each with the first atom's number of such neighbours and how their spins lie: Yb–Yb +0.09 (2 at 3.80 Å, parallel), −0.68 (2 at 5.05 Å, opposed), +0.10 (2 at 5.66 Å, parallel), +0.05 (2 at 6.29 Å, parallel), +0.02 (4 at 6.32 Å, opposed), +0.03 (4 at 7.58 Å, opposed).", "All of one atom's couplings add up to: Yb +1.64 meV. In such a sum each counts as positive where it favours this order. In the model, parallel spins lie 1.2 meV per spin above this order, with the structure held.", "In the model this order is stable against every small turn, so no spiral, canting or other order lies lower.", "In a classical Monte Carlo (UppASD) it orders at 3.2 K, against 6.3 K in mean field. The Curie–Weiss temperature is −2.7 K for these classical spins.", "Magnons, by UppASD's linear spin-wave theory without anisotropy: their band is 3.8 meV wide, and long waves travel at 1.8 km/s in the fastest direction and 0.47 in the slowest.", "The remaining notes are on the crystal's structure and ground state.", "The crystal lies 31 meV per atom above another structure of this formula, one from our own calculations in space group R-3.", "The ground state's band edges weren't searched for again with spin–orbit coupling, so its gap with that may be too wide."]}, "run_times": {"this_property": ["r²SCAN single point, 16 runs (spin-polarised): from 24 s (40 atoms, 48 k-points) to 62 s (40 atoms, 4×4×4 k-mesh) on 16 vCPUs (Intel Xeon), summing to 9.8 min.", "r²SCAN single point (20 atoms, 96 k-points, spin-polarised): 77 s on 4 vCPUs (Intel Xeon).", "UppASD, classical Heisenberg Monte Carlo temperature scan with the model's ground state and spin waves (4 spins and 32 couplings per cell, supercells of some thousands of spins): 13 s on 16 vCPUs (Intel Xeon).", "Together these used 2.7 vCPU-hours."]}}